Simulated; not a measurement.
{"formula": "SrMo0.75Cr0.25O4", "space_group": "I4_1/a", "property": "random alloy", "of": {"alloy": "SrMo1-xCrxO4", "x": 0.25}, "method": {"name": "r²SCAN on a special quasirandom cell of 120 atoms, at 0 K and without the entropy of mixing; the gap is HSE06's without spin–orbit coupling, self-consistent on one k-point, plus what a dense mesh adds in the end members, and with degenerate band edges averaged", "program": "The DFT code, and icet 4.0 for the arrangement", "known_error": "We have no test on chromates, and in our tests on 35 oxides of other early transition metals with wide gaps, HSE06 lay 1.0 eV above the measured edge of absorption on average."}, "notes": ["In our tests two codes' mixing energies differed by up to 1.3 meV per atom, which here would be 0.04 eV in the interaction parameter.", "The distances are means over each shared site's 4 nearest atoms.", "Our list of phases has no other structure of this formula, so none was compared."], "caution": "Some of these results are doubtful; see the notes after them.", "structure": {"origin_choice": 2, "cell": {"a": 5.363, "c": 12.066}, "sites": [["Sr", "4a", 0, 0.25, 0.125], [{"Mo": 0.75, "Cr": 0.25}, "4b", 0, 0.25, 0.625], ["O", "16f", 0.1306, 0.013, 0.7047]], "relaxed_in": "r²SCAN", "starting_structure": "one between the relaxed SrMoO4 and SrCrO4, both begun in the structure of SrMoO4, which is a measured one from the Crystallography Open Database"}, "values": {"band_gap_eV": 4.22, "band_gap_with_spin_orbit_eV": 4.22, "gap_type": null, "bowing_at_this_x_eV": null, "end_members_gaps_in_this_structure_eV": {"SrMoO4": 5.25, "SrCrO4": 3.85}, "mixing_energy_meV_per_atom": 3.3, "interaction_parameter_eV_per_shared_site": 0.104, "formation_energy_eV_per_atom": -2.71, "density_g_per_cm3": 4.53, "volume_Å3_per_atom": 14.46, "volume_above_vegards_law_percent": 0.2, "mean_nearest_neighbour_distances_Å": {"Mo–O": 1.77, "Cr–O": 1.65}}, "ground_state": {"method": "r²SCAN", "program": "dft", "energy_above_hull_meV_per_atom": 7}, "notes_on_the_results": {"notes": ["The conduction bottom has only 32% of its weight at Γ, unlike an end member's, so the gap counts as neither direct nor indirect. It may be narrower in a larger cell.", "The bowing has no value, since a band edge is unlike the end members'. Taken as they stand, the gaps would give 3.73 eV.", "That figure is of the gap at Γ, which is 5.25 eV in SrMoO4 and 3.95 in SrCrO4.", "Among measured and predicted phases the hull is of SrMoO4 (I4_1/a) and SrCrO4 (P2_1/c), and lies 4 meV per atom below the end members in this structure, from which the mixing energy is taken.", "The structure is the supercell's average, in SrMoO4's symmetry, and the atoms lie up to 0.13 Å from its sites. A learned potential took the relaxation's first steps, and DFT finished it.", "The formation energy is relative to fcc Sr (ferromagnetic in r²SCAN, unlike the real metal; the moments lower it by about 8 meV per atom), antiferromagnetic bcc Cr, bcc Mo and O₂ molecules."]}, "run_times": {"this_property": ["r²SCAN single point, 7 runs (12 atoms): from 5 s (75 k-points, spin-polarised) to 12 s (245 k-points) on 4 vCPUs (AMD EPYC), summing to 67 s.", "r²SCAN relaxation, 3 runs (12 atoms): from 5 s (75 k-points, 5 steps) to 11 s (75 k-points, 6 steps) on 4 vCPUs (AMD EPYC), summing to 26 s.", "r²SCAN relaxation (120 atoms, 2×2×2 k-mesh, 4 steps): 74 s on 16 vCPUs (AMD EPYC).", "r²SCAN single point with band energies, 8 runs (12 atoms): from 4 s (75 k-points, bands at 3 k-points) to 15 s (75 k-points, bands at 81 k-points) on 4 vCPUs (AMD EPYC), summing to 67 s.", "r²SCAN single point with band energies (120 atoms, 1 k-point, bands at 9 k-points): 68 s on 16 vCPUs (AMD EPYC).", "The learned potential PET-OMat, first guess at the structure, which DFT may not use (12 atoms): 11 s on 4 vCPUs (AMD EPYC).", "The learned potential PET-MAD, relaxations of the shaken end members, with the choice of their supercell (120 atoms): 92 s on 4 vCPUs (AMD EPYC).", "HSE06 single point with band energies, 4 runs (12 atoms, bands at 3 k-points): from 15 s (32 k-points) to 24 s (75 k-points) on 16 vCPUs (AMD EPYC), summing to 83 s.", "icet and the learned potential PET-MAD, search for a special quasirandom structure, and its relaxation to start DFT from (120 atoms): 71 s on 4 vCPUs (AMD EPYC).", "r²SCAN+SOC single point with band energies, 2 runs (12 atoms, 10 k-points, bands at 3 k-points): 12 to 13 s each on 4 vCPUs (AMD EPYC).", "HSE06 single point with unfolded bands (120 atoms, 1 k-point, bands at 3 k-points): 43 min on 16 vCPUs (AMD EPYC).", "Together these used 13 vCPU-hours.", "Its runs, timed or not, include those on its pure end members."]}}